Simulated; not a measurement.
{"formula": "Sc4FePt", "space_group": "C2/c", "property": "relaxed structure and formation energy", "method": {"name": "r²SCAN", "program": "dft", "known_error": "On magnetic metals in our tests, it missed measured formation enthalpies by 0.08 eV per atom and volumes by 2% on average. Its competing phases and elements may have used any of our builds. Put on one zero, their energies agreed within 0.13 meV per atom in nine of ten, but about one magnetic run in fifty ended in another state."}, "notes": ["A learned potential took the relaxation's first steps, and DFT finished it. No distortion of lower symmetry was looked for, except any that an order of spins or orbitals brings, so the crystal may be unstable against one.", "The values with spin–orbit coupling rest on a further run, with no atom moved and the spins started along c. All the others leave it out.", "The hull is built from a list of measured and predicted phases of these elements, in the same method. Most of those were relaxed by a learned potential and then loosely by DFT, which in a few left the potential's cell as it was.", "In our tests the cohesive energies of 22 transition metals missed by 0.4 eV per atom on average, and a compound carries its elements' errors in proportion.", "The states at the Fermi level are averaged over about 0.1 eV.", "A label such as Sc1 counts that element's sites, in the structure's order.", "The formation energy is relative to hcp Sc (ferromagnetic in r²SCAN, unlike the real metal; the moments lower that metal by about 40 meV per Sc atom), ferromagnetic bcc Fe and fcc Pt.", "Our list of phases has no other structure of this formula, so none was compared.", "r²SCAN puts the magnetic metals Cr, Fe and Co too low in energy beside many of their compounds, so one that has been made can seem unstable, most of all where that element is among its competing phases. In our tests, the formation energies of CoSb, Co₂P, Zr₂Co, HfCo₂, FeGe, FeSi and Cr₃Si lay about 0.1 to 0.2 eV per atom above measured ones, but those of Pt's alloys with Cr or Fe (CrPt₃, FePt, FePt₃ and Fe₃Pt) lay about as far below.", "r²SCAN can give a metal moments that are too large, or that the real one lacks, and can choose the wrong order."], "structure": {"cell": {"a": 8.224, "b": 12.221, "c": 5.585, "beta": 119.92}, "sites": [["Sc", "8f", 0.1249, 0.1755, 0.0944], ["Sc", "8f", 0.2024, 0.4357, 0.2895], ["Fe", "4e", 0, 1.0011, 0.25], ["Pt", "4e", 0, 0.638, 0.25]], "relaxed_in": "r²SCAN", "before_relaxation": {"source": "a calculated one from the Alexandria database", "space_group": "C2/c", "cell": {"a": 8.25, "b": 11.979, "c": 5.726, "beta": 121.31}, "sites": [["Sc", "8f", 0.1205, 0.1736, 0.0915], ["Sc", "8f", 0.2085, 0.4359, 0.296], ["Fe", "4e", 0, 0.9991, 0.25], ["Pt", "4e", 0, 0.6368, 0.25]]}}, "values": {"formation_energy_eV_per_atom": -0.458, "energy_above_hull_meV_per_atom": 107, "cohesive_energy_eV_per_atom": 4.87, "band_gap_eV": 0.0, "states_at_fermi_level_per_eV_per_atom": 0.68, "unenhanced_sommerfeld_coefficient_mJ_per_K2_per_mol_of_atoms": 1.6, "density_g_per_cm3": 5.88, "volume_Å3_per_atom": 20.27, "magnetic_order": "antiferromagnetic", "kind_of_order_is_decided_in_this_method": true, "net_moment_μB_per_formula_unit": 0.0, "formation_energy_with_spin_orbit_eV_per_atom": -0.456, "band_gap_with_spin_orbit_eV": 0.0, "states_at_fermi_level_with_spin_orbit_per_eV_per_atom": 0.69, "dimensions_of_bonding": 3, "is_polar": false, "nearest_neighbours_Å": {"Sc–Fe": 2.63, "Sc–Pt": 2.77}, "neighbours": {"Sc1": "2 Fe at 2.69 and 2.73 Å, 2 Pt at 2.79 and 2.82 Å and 8 Sc at 3.18 to 3.39 Å", "Sc2": "2 Fe at 2.63 and 2.69 Å, 2 Pt at 2.77 and 2.93 Å and 9 Sc at 3.13 to 3.64 Å", "Fe": "8 Sc (2 at 2.63, 4 at 2.69 and 2 at 2.73 Å) and 2 Fe at 2.79 Å", "Pt": "8 Sc at 2.77 to 2.93 Å"}, "lowest_mixture_of_other_formulas": [{"formula": "Sc2Pt", "space_group": "Pnma", "share_of_atoms": 0.5, "formation_energy_eV_per_atom": -1.047, "structure_is_from": "the Materials Project"}, {"formula": "ScFe2", "space_group": "Fd-3m", "share_of_atoms": 0.25, "formation_energy_eV_per_atom": -0.164, "structure_is_from": "the Materials Project"}, {"formula": "Sc", "share_of_atoms": 0.25}], "energy_above_that_mixture_meV_per_atom": 107}, "run_times": {"relaxation_and_ground_state": ["The learned potential PET-OMat, first guess at the structure, which DFT may not use (12 atoms): 8 s on 4 vCPUs (AMD EPYC).", "r²SCAN single point, 2 runs (12 atoms): 18 s (147 k-points, light settings) and 26 s (45 k-points, spin-polarised) on 4 vCPUs (AMD EPYC).", "r²SCAN single point, 21 runs (spin-polarised): from 14 s (12 atoms, 147 k-points, light settings) to 1.9 min (24 atoms, 64 k-points, light settings) on 16 vCPUs (AMD EPYC), summing to 13 min.", "r²SCAN relaxation, 4 runs: from 20 s (12 atoms, 175 k-points, 7 steps) to 64 s (12 atoms, 175 k-points, spin-polarised, 7 steps) on 16 vCPUs (AMD EPYC), summing to 3.2 min.", "r²SCAN single point, 3 runs (12 atoms, spin-polarised, light settings): from 27 s (128 k-points) to 32 s (147 k-points) on 16 vCPUs (AMD EPYC), summing to 90 s.", "r²SCAN single point with band energies (24 atoms, 180 k-points, bands at 160 k-points, spin-polarised): 2.4 min on 16 vCPUs (AMD EPYC).", "r²SCAN single point with density of states (24 atoms, 40 k-points, 320-point k-mesh for the density of states, spin-polarised): 44 s on 16 vCPUs (AMD EPYC).", "r²SCAN+SOC single point with density of states (24 atoms, 40 k-points, 320-point k-mesh for the density of states): 3.5 min on 16 vCPUs (AMD EPYC).", "Together these used 6.5 vCPU-hours."]}}